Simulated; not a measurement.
{"formula": "YScTe3", "space_group": "P2_1/m", "property": "surface energy and band edges", "of": {"face": "(0 0 1)", "termination": "Te, with Y at 1.68 Å beneath it as cut"}, "method": {"name": "r²SCAN+rVV10 on a slab, with HSE06 for the band edges that are marked so", "program": "dft", "known_error": "In our tests on ten faces, ionisation energies were on average 0.4 eV off in HSE06 and 0.8 in r²SCAN, and up to 1.1 and 1.7 too low (MgO), and seven faces' affinities 0.3 and 0.4 eV off on average, and up to 0.9 and 1.2; the surface energy is untested."}, "notes": ["The cut isn't flat, but goes round some atoms.", "The cut breaks 6.5 Y–Te (2.99 Å) bonds per nm², for the two new faces together.", "The slab is bare and stoichiometric. A learned potential (PET-OMat) chose its cut and starting positions, from which r²SCAN+rVV10 relaxed it, with its middle held. A reconstruction may have been missed.", "The remaining notes are on the crystal's structure and ground state.", "Without spin–orbit coupling, a narrow gap in r²SCAN+rVV10 of a compound of Sb, Te, Hg or Tl can be too wide as well as too narrow.", "With spin–orbit coupling a gap in r²SCAN+rVV10 is usually too narrow, so it needn't be nearer the real one than the gap without."], "values": {"surface_energy_J_per_m2": 0.72, "ionisation_energy_eV": 6.47, "electron_affinity_eV": 5.82, "ionisation_energy_hse06_eV": 6.71, "electron_affinity_hse06_eV": 5.66, "gap_at_face_eV": 0.66, "tensile_surface_stress_averaged_over_directions_N_per_m": 0.3, "outer_atoms_move_out_from_slab_middle_A": {"Te": 0.1}}, "structure": {"cell": {"a": 7.252, "b": 4.233, "c": 10.797, "beta": 101.26}, "sites": [["Y", "2e", 0.1396, 0.25, 0.1485], ["Sc", "2e", 0.2701, 0.25, 0.5111], ["Te", "2e", 0.5319, 0.25, 0.3365], ["Te", "2e", 0.7403, 0.25, 0.0103], ["Te", "2e", 0.9571, 0.25, 0.6504]], "relaxed_in": "r²SCAN+rVV10", "starting_structure": "a calculated one from the Alexandria database", "slab": {"atoms": 20, "thickness_A": 21.2, "surface_cell": {"a": 4.23, "b": 7.25, "gamma": 90.0}}}, "ground_state": {"method": "r²SCAN+rVV10", "program": "dft", "energy_above_hull_meV_per_atom": 42, "magnetic_order": "none"}, "notes_on_the_results": {"notes": ["The values leave out spin–orbit coupling, which takes the crystal's gap from 0.66 to 0.42 eV, and can move both band edges."]}, "run_times": {"this_property": ["The learned potential PET-OMat, first guess at the structure, which DFT may not use (10 atoms): 8 s on 4 vCPUs (Intel Xeon).", "The learned potential PET-OMat, screening and relaxations of candidate slabs, 3 runs (at most 128 atoms): from 31 s (1 face) to 1.8 min (13 faces) on 16 vCPUs, summing to 3.6 min.", "r²SCAN+rVV10 relaxation in a fixed cell, 8 runs (cell with vacuum): from 25 s (10 atoms, 24 k-points, 8 steps) to 3.2 min (50 atoms, 12 k-points, 6 steps) on 16 vCPUs (Intel Xeon), summing to 11 min.", "r²SCAN+rVV10 single point, 8 runs: from 22 s (10 atoms, 126 k-points) to 70 s (50 atoms, 14 k-points, cell with vacuum) on 16 vCPUs (Intel Xeon), summing to 5.1 min.", "r²SCAN+rVV10 single point, 7 runs: from 28 s (10 atoms, 112 k-points) to 80 s (20 atoms, 8 k-points, cell with vacuum) on 4 vCPUs (Intel Xeon), summing to 5.5 min.", "r²SCAN+rVV10 single point with band energies, 4 runs (cell with vacuum): from 44 s (20 atoms, 28 k-points, bands at 26 k-points) to 2.5 min (50 atoms, 14 k-points, bands at 21 k-points) on 16 vCPUs (Intel Xeon), summing to 6.5 min.", "r²SCAN+rVV10 single point with band energies, 2 runs (10 atoms, bands at 1 k-point): 18 s (48 k-points) and 38 s (70 k-points) on 4 vCPUs (Intel Xeon).", "HSE06 single point with band energies (10 atoms, 48 k-points, bands at 2 k-points): 35 s on 16 vCPUs (Intel Xeon).", "HSE06 single point, 4 runs (cell with vacuum): from 29 s (10 atoms, 12 k-points) to 1.7 min (30 atoms, 4 k-points) on 16 vCPUs (Intel Xeon), summing to 5.3 min.", "Together these used 8.9 vCPU-hours.", "These runs were for 4 cuts of its faces together."]}}